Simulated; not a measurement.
{"formula": "CaIrSiO6", "space_group": "P-31c", "property": "magnetic ground state among collinear orders", "method": {"name": "r²SCAN", "program": "dft", "known_error": "On insulators without a U in our tests, it told rightly whether a magnet has a net moment or is an antiferromagnet in 124 of 135, missed measured ordered moments by 0.4 μB on average, and gave an order to 9 of 22 that really have none. Its competing phases and elements may have used any of our builds. Put on one zero, their energies agreed within 0.13 meV per atom in nine of ten, but about one magnetic run in fifty ended in another state."}, "notes": ["The moments are spins alone, and a site's is that within a sphere whose radius is about 0.4 of its atom's shortest bond. That holds only a third to three quarters of a 4d or 5d ion's spin.", "The values with spin–orbit coupling rest on a further run, with no atom moved and the spins started along c. All the others leave it out.", "The magnetic orders were compared without spin–orbit coupling, which is strong on Ir, and can change which is lowest."], "caution": "Some of these results are doubtful; see the notes after them.", "values": {"magnetic_order": "antiferromagnetic", "net_moment_μB_per_formula_unit": 0.0, "site_moments_μB": {"Ir": [1.07, -1.07], "O": [0.19, -0.19, 0.15, -0.15]}, "with_spin_orbit": {"sizes_of_spin_moments_μB": {"Ir": 0.99, "O": 0.15}}, "without_it_on_the_same_k_points": {"sizes_of_spin_moments_μB": {"Ir": 1.07, "O": 0.16}}, "list_of_orders": [{"order": "the ground state's order (spins opposed in 2/3 of the Ir–Ir pairs at 4.92 Å and 1/3 at 5.77 Å)", "energy_meV_per_magnetic_atom": -70}, {"order": "spins opposed in 2/3 of the Ir–Ir pairs at 4.92 Å and half at 5.77 Å", "energy_meV_per_magnetic_atom": -70}, {"order": "spins opposed in 2/3 of the Ir–Ir pairs at 4.92 Å and 2/3 at 5.77 Å", "energy_meV_per_magnetic_atom": -70}, {"order": "spins opposed in none of the Ir–Ir pairs at 4.92 Å and all at 5.77 Å", "energy_meV_per_magnetic_atom": -3.7}, {"order": "parallel spins", "energy_meV_per_magnetic_atom": 0}]}, "structure": {"cell": {"a": 4.924, "c": 10.038}, "sites": [["Ca", "2b", 0, 0, 0], ["Ir", "2c", "1/3", "2/3", 0.25], ["Si", "2d", "2/3", "1/3", 0.25], ["O", "12i", 0.0218, 0.3805, 0.65]], "relaxed_in": "r²SCAN", "starting_structure": "a calculated one from the Alexandria database"}, "ground_state": {"method": "r²SCAN", "program": "dft", "energy_above_hull_meV_per_atom": 73}, "notes_on_the_results": {"notes": ["By their coarse meshes of k-points, the list's energies can be several meV off.", "The magnetic order is undecided, since the states that were compared may fill their orbitals differently. The values are for the one that ends lowest. Spins are opposed in 2/3 of the Ir–Ir pairs at 4.92 Å and in 1/3 at 5.77 Å. The spins form (100) layers 1.4 to 2.8 Å apart, two up and two down.", "This is the lowest state found from seven collinear starts. The list's distances and energies, per Ir, are from rougher runs with fewer k-points, on the structure relaxed from parallel spins. With the two compared states relaxed and with the full k-points, this state lies 73 meV per Ir below parallel spins. The list leaves out further states, from −1.8 up. In the list, the state at 0 is a metal.", "This order drops a symmetry axis through the Ir ions, whose partly filled d level can then take a filling of its orbitals that parallel spins may have missed. So its difference from parallel spins may not be a coupling of the spins, and the order is in doubt.", "Without a U, the gap in r²SCAN of a compound with moments on an open d shell can be several times too narrow."]}}